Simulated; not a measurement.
{"formula": "C16H12Cl2F2N2", "space_group": "P2_1/c", "property": "orbital make-up of the electronic states", "method": {"name": "r²SCAN+rVV10, with Löwdin's projections of the states", "program": "our DFT code", "known_error": "In our tests on 61 crystals, our DFT code and VASP agreed within 0.05 eV on a centre and 1 point on a share nine times in ten, but another choice of orbitals often changes a share by 10 to 60% of itself, and typically moves a centre by 0.1 eV, or by 0.3 for an early metal's d and 0.7 for a metal's p."}, "notes": ["Our DFT code projects the states on free atoms' orbitals, made orthogonal by Löwdin's method, and our own script averages over energy, so counts and shares are approximate.", "A shell's centre is the mean energy of the middle 80% of its filled states, over all its element's atoms, and its marks are the means around their 10% and 90% points. Its count includes its share of the bonds, so a formally empty shell has one too.", "What a shell has below the lowest energy that is counted, as in the 2s bands of N, O and F, is left out, so its count can be short.", "Energies are from the valence-band top, and states are counted down to −12 eV. A shell may have gaps between its marks, so its centre is a mean and needn't be a level. Weight in a distant band can pull a mark far out, and the centre too.", "The shares of the highest filled and the lowest empty state are means over any states that are degenerate with them. Those within 0.3 eV can differ, since a flatter band nearby can outweigh that state.", "The rest of the states lies in shells that aren't named, such as most elements' outer s, or in no orbital, as between the atoms.", "The remaining notes are on the crystal's structure and ground state.", "In a crystal of molecules, the gap in r²SCAN+rVV10 was typically 35 to 45% narrower than by G₀W₀ in our tests."], "structure": {"cell": {"a": 7.057, "b": 11.29, "c": 10.278, "beta": 121.07}, "sites": [["C", "4e", 0.1171, 0.0178, 0.0626], ["C", "4e", 0.1968, 0.0333, 0.3108], ["C", "4e", 0.2318, 0.6326, 0.9846], ["C", "4e", 0.2386, 0.5117, 0.9569], ["C", "4e", 0.2621, 0.6719, 0.1218], ["C", "4e", 0.2784, 0.0675, 0.5723], ["C", "4e", 0.2989, 0.5909, 0.2347], ["C", "4e", 0.3059, 0.0292, 0.7093], ["H", "4e", 0.1314, 0.1149, 0.0689], ["H", "4e", 0.1894, 0.1298, 0.2971], ["H", "4e", 0.1983, 0.6938, 0.8939], ["H", "4e", 0.2338, 0.516, 0.5314], ["H", "4e", 0.2537, 0.7346, 0.6425], ["H", "4e", 0.322, 0.6199, 0.3423], ["N", "4e", 0.168, 0.536, 0.7045], ["Cl", "4e", 0.3404, 0.1324, 0.8433], ["F", "4e", 0.29, 0.1839, 0.551]], "relaxed_in": "r²SCAN+rVV10", "starting_structure": "a measured one from the Crystallography Open Database"}, "values": {"filled_shells": {"C 2p": {"electrons_per_atom": 2.7, "centre_eV": -4.76, "lower_mark_eV": -9.3, "upper_mark_eV": -0.7}, "H 1s": {"electrons_per_atom": 0.7, "centre_eV": -5.28, "lower_mark_eV": -9.5, "upper_mark_eV": -1.6}, "N 2p": {"electrons_per_atom": 3.6, "centre_eV": -2.75, "lower_mark_eV": -8.0, "upper_mark_eV": -0.3}, "Cl 3p": {"electrons_per_atom": 5.0, "centre_eV": -3.08, "lower_mark_eV": -6.4, "upper_mark_eV": -1.1}, "F 2p": {"electrons_per_atom": 5.2, "centre_eV": -5.9, "lower_mark_eV": -9.1, "upper_mark_eV": -3.2}}, "shares_within_0.3_eV_of_the_valence_band_top_percent": {"C 2p": 58, "N 2p": 21, "Cl 3p": 10, "H 1s": 4, "F 2p": 3, "the rest": 4}, "shares_within_0.3_eV_of_the_conduction_band_bottom_percent": {"C 2p": 68, "N 2p": 24, "H 1s": 1, "Cl 3p": 1, "F 2p": 1, "the rest": 5}, "shares_of_the_highest_filled_state_percent": {"C 2p": 64, "N 2p": 16, "Cl 3p": 10, "F 2p": 7, "H 1s": 2, "the rest": 1}, "shares_of_the_lowest_empty_state_percent": {"C 2p": 71, "N 2p": 22, "H 1s": 1, "Cl 3p": 1, "F 2p": 1, "the rest": 4}}, "ground_state": {"method": "r²SCAN+rVV10", "program": "our DFT code", "energy_above_hull_meV_per_atom": 338, "magnetic_order": "none"}, "run_times": {"this_property": ["Our DFT code, r²SCAN+rVV10 single point with density of states (68 atoms, 36 k-points, 280-point k-mesh for the density of states): 3.8 min on 16 vCPUs (Intel Xeon)."]}}